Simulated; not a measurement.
{"reaction": "AlBr3 + H2S → AlBr2(SH) + HBr", "what": "Exchange of Br in aluminium tribromide with H2S, in the gas", "ligands": {"SH": "sulfanyl"}, "about": "Each species is calculated as one uncharged molecule in vacuum, in its lowest form found, whatever its form in a real solid, liquid or vapour. Molecules are chosen to fill series, and some have never been made.", "series": ["Exchange of Br in MBr3 with H2S, in the gas", "Exchange of X in AlX3 with H2S, in the gas", "Exchange of Br in AlBr3 with a co-reactant, in the gas"], "method": {"program": "The DFT code, in Gaussian basis sets, with all electrons and scalar relativity (X2C).", "structures": "Shapes, conformers and spins were searched with the learned potential OrbMol-v2. The lowest few of each spin were then relaxed in PBE0-D3(BJ), which also gave the harmonic vibrations. That used x2c-TZVPPall on C and H, and the energies' basis on other atoms.", "energies": "Single points on those structures, each with a search for lower electronic states, in x2c-TZVPPall (quadruple zeta from K on) with added diffuse functions, and with no counterpoise correction. Open shells are unrestricted, and so is a singlet where that lowers it. Each species has the spin that is lowest in ωB97M-V, which is the main method. ωB97M(2) is a double hybrid.", "CCSD(T)": "On restricted Hartree–Fock orbitals, in x2c-TZVPPall, plus MP2's change on going to x2c-QZVPPall with added diffuse functions. Hf to Hg instead have cc-pwCVTZ-PP and cc-pwCVQZ-PP, with core potentials. The valence is correlated, with any shells just under it, and the rest is frozen. It isn't extrapolated to a complete basis.", "thermal_terms": "An ideal gas at 1 bar, of rigid rotors with PBE0-D3(BJ)'s unscaled harmonic vibrations. The entropy of modes under about 100 cm⁻¹ is damped by Grimme's formula. Only one conformer counts, so entropies and free energies of floppy molecules are rough. All the methods share these terms, and the spin–orbit shift.", "charges_and_bond_orders": "Intrinsic charges and spin populations come from the DFT code's own form of intrinsic atomic orbitals, and bond orders are Wiberg–Mayer indices in similar orbitals.", "spin_orbit_coupling": "Only degenerate radicals' first-order lowering is counted, from their PBE0 orbitals, or for a free atom from the DFT code's built-in PBE atom."}, "check_against_measurements": "This reaction counts as unchecked, as the check had too few cases like it. On 30 measured exchange enthalpies (nearly all the mean, per ligand, of replacing all of a centre's halides, methyls or hydrides with HF or water), ωB97M-V is off by a mean of 5 kJ/mol (11%), and passes the marks that were set beforehand.", "check_of_the_search": "Of 139 random reactions that were searched again, with 2.5 times the effort and other random starts, 0 of 263 species and 2 of 32 saddles came out over 4 kJ/mol lower. The largest fall in a barrier was 41 kJ/mol (13%). The reaction enthalpies moved by a mean of 0.1 kJ/mol (0.04%). That leaves out 1 whose repeat hadn't ended.", "products_less_reactants": {"enthalpy_at_298_K_kJ_per_mol": {"ωB97M-V": 40.5, "PBE0-D3(BJ)": 38.1, "r²SCAN-D4": 39.3, "ωB97M(2)": 42.1, "CCSD(T)": 40.9}, "agreement": "The 5 values agree on its sign. They span 4 kJ/mol, or 10% of ωB97M-V's.", "its_parts_kJ_per_mol": {"ωB97M-V electronic energy": 42.2, "spin–orbit shift": 0.0, "PBE0-D3(BJ) zero-point energy": -1.6, "heating to 298 K": -0.1}, "PBE0-D3(BJ)_entropy_at_298_K_J_per_mol_K": 7, "ωB97M-V_Gibbs_energy_at_1_bar_kJ_per_mol": {"298 K": 38, "500 K": 36, "700 K": 34}, "D3(BJ)_dispersion's_part_of_PBE0's_value_kJ_per_mol": -0.8}, "barrier": {"path": "One step, in the reactant's spin, in which one molecule of the co-reactant binds to the centre, and passes a hydrogen to the leaving ligand's donor atom. No other mechanism was searched, and one may be faster. Any complex of the two reactants isn't calculated here. Where a Lewis acid meets a base such as NH3 or H2O, the barrier from their complex can be higher by 100 kJ/mol or more.", "search": "It's the lowest found in 16 tries with the learned potential OrbMol-v2, refined in ωB97M-V. It was followed downhill to both sides in ωB97M-V too.", "check_against_measurements": "This kind of step is unchecked, as the check had no such case. A check on 9 measured activation energies (of β-hydride elimination from alkyls of B, Al and Ga, and of the decay of SiH4, Si2H6 and GeH4) missed its marks, as only 5 gave a saddle in PBE0. With ωB97M-V added for such saddles, 9 of the same cases give one, and ωB97M-V is off by a mean of 10 kJ/mol (6.3%), and most on Si2H6, whose saddle lies under its products. Its changes between like molecules are 83% off, and too few are clear for a verdict.", "notes": ["PBE0-D3(BJ) gave no saddle here that could be followed down to both sides, so for this barrier the structures and vibrations of the saddle and the reactants are ωB97M-V's.", "In enthalpy the saddle lies below the separate products, so parting those takes more than this barrier."], "from_the_separate_reactants_to_the_saddle_without_tunnelling": {"enthalpy_at_298_K_kJ_per_mol": {"ωB97M-V": 18.2, "PBE0-D3(BJ)": -2.2, "r²SCAN-D4": -1.1, "ωB97M(2)": 22.4, "CCSD(T)": 20.1}, "agreement": "The 5 values leave its sign open, as at least one is within 4 kJ/mol of zero. They span 25 kJ/mol, or 135% of ωB97M-V's.", "its_parts_kJ_per_mol": {"ωB97M-V electronic energy": 23.7, "spin–orbit shift": 0.0, "ωB97M-V zero-point energy": -2.0, "heating to 298 K": -3.5}, "ωB97M-V_entropy_at_298_K_J_per_mol_K": -142, "ωB97M-V_Gibbs_energy_at_1_bar_kJ_per_mol": {"298 K": 60, "500 K": 90, "700 K": 119}, "D3(BJ)_dispersion's_part_of_PBE0's_value_kJ_per_mol": -13.0}, "saddle_in_ωB97M-V_with_PBE0's_charges_and_orders": {"imaginary_wavenumber_cm⁻¹": 380, "breaking": [{"bond": "S–H", "length_Å": 1.92, "order": 0.28}, {"bond": "Al–Br", "length_Å": 2.58, "order": 0.44}], "forming": [{"bond": "Br–H", "length_Å": 1.559, "order": 0.64}, {"bond": "Al–S", "length_Å": 2.265, "order": 0.73}], "moving_hydrogen's_intrinsic_charge_e": 0.17, "centre's_intrinsic_charge_e": 0.74, "atoms_Å": "Al 0.000 0.000 0.000; Br 1.287 -1.191 -1.394; Br 0.809 2.441 -0.204; Br -0.083 -0.465 2.193; S -1.936 0.718 -0.932; H -0.618 2.099 -0.728; H -2.465 1.020 0.265"}}, "rates": {"method": "Transition-state theory for this one path, with no tunnelling or recrossing, for a free precursor molecule in 100 Pa of the co-reactant. It's capped where the step or its reverse would outrun the collisions of hard spheres 5 Å across. Where the two bind by over about 90 kJ/mol, most of the precursor can be held as their complex, and reacts more slowly than this. It's the forward rate alone, in the high-pressure limit, so a small molecule at a reactor's pressure can be far slower, and a surface far faster. The rates aren't checked against measurements, and an error of 10 kJ/mol changes one 8-fold at 300 °C. The methods share their entropies, whose error can be tenfold too, and isn't in the spread.", "200 °C": {"log10_of_the_rate_per_s": {"ωB97M-V": 0.5, "PBE0-D3(BJ)": 2.7, "r²SCAN-D4": 2.6, "ωB97M(2)": 0.0, "CCSD(T)": 0.3}, "spread_across_methods_in_powers_of_ten": 2.7, "in_ωB97M-V": {"set_by": "the saddle", "ΔH_kJ_per_mol": 19, "log10_of_the_prefactor_of_exp(−ΔH/RT)_per_s": 2.6}}, "300 °C": {"log10_of_the_rate_per_s": {"ωB97M-V": 0.9, "PBE0-D3(BJ)": 2.7, "r²SCAN-D4": 2.6, "ωB97M(2)": 0.5, "CCSD(T)": 0.7}, "spread_across_methods_in_powers_of_ten": 2.2, "in_ωB97M-V": {"set_by": "the saddle", "ΔH_kJ_per_mol": 20, "log10_of_the_prefactor_of_exp(−ΔH/RT)_per_s": 2.7}}, "400 °C": {"log10_of_the_rate_per_s": {"ωB97M-V": 1.2, "PBE0-D3(BJ)": 2.8, "r²SCAN-D4": 2.7, "ωB97M(2)": 0.9, "CCSD(T)": 1.0}, "spread_across_methods_in_powers_of_ten": 1.9, "in_ωB97M-V": {"set_by": "the saddle", "ΔH_kJ_per_mol": 21, "log10_of_the_prefactor_of_exp(−ΔH/RT)_per_s": 2.9}}}, "species": [{"species": "AlBr3", "name": "aluminium tribromide", "formula": "AlBr3", "spin": "singlet", "starts_relaxed": {"by the learned potential": 16, "by DFT, until clearly higher": 3}, "in_PBE0-D3(BJ)": {"bonds_to_the_centre": [{"ligand": "Br", "count": 3, "distances_Å": {"Al–Br": 2.225}, "bond_order": 1.03, "relaxed_force_constant_N_per_m": 229, "ligand's_intrinsic_charge_e": -0.27}], "angles_degrees": {"Br–Al–Br": [120]}, "centre's_charge_e": {"intrinsic": 0.82, "Bader": 2.31}, "dipole_moment_D": 0.0, "highest_filled_level_eV": -8.61, "orbital_gap_eV": 6.89, "zero_point_energy_kJ_per_mol": 9.5, "entropy_at_298_K_J_per_mol_K": 345, "strongest_harmonic_infrared_bands_[cm⁻¹,km/mol]": [[170, 15], [507, 283]], "atoms_Å": "Al 0.000 0.000 0.000; Br 0.593 -1.362 -1.656; Br -0.031 2.201 -0.326; Br -0.561 -0.838 1.983"}}, {"species": "H2S", "name": "hydrogen sulfide", "formula": "H2S", "smiles": "S", "spin": "singlet"}, {"species": "AlBr2(SH)", "name": "dibromo(sulfanyl)aluminium", "formula": "HAlBr2S", "spin": "singlet", "starts_relaxed": {"by the learned potential": 24, "by DFT, until clearly higher": 3}, "in_PBE0-D3(BJ)": {"bonds_to_the_centre": [{"ligand": "Br", "count": 2, "distances_Å": {"Al–Br": 2.231}, "bond_order": 1.02, "relaxed_force_constant_N_per_m": 225, "ligand's_intrinsic_charge_e": -0.28}, {"ligand": "SH", "count": 1, "distances_Å": {"Al–S": 2.161}, "bond_order": 1.06, "relaxed_force_constant_N_per_m": 238, "ligand's_intrinsic_charge_e": -0.23}], "angles_degrees": {"Br–Al–Br": [120], "Br–Al–S": [119, 121]}, "centre's_charge_e": {"intrinsic": 0.81, "Bader": 2.29}, "dipole_moment_D": 0.87, "highest_filled_level_eV": -8.2, "orbital_gap_eV": 6.76, "zero_point_energy_kJ_per_mol": 31.9, "entropy_at_298_K_J_per_mol_K": 360, "strongest_harmonic_infrared_bands_[cm⁻¹,km/mol]": [[174, 14], [268, 15], [488, 128], [560, 112], [678, 27]], "atoms_Å": "Al 0.000 0.000 0.000; Br 0.449 -2.184 -0.073; Br -0.581 1.096 -1.859; S 0.141 1.022 1.898; H -0.209 2.199 1.349"}}, {"species": "HBr", "name": "hydrogen bromide", "formula": "HBr", "smiles": "Br", "spin": "singlet"}], "run_times": ["search over shapes, conformers and spins, with the learned potential OrbMol-v2, 4 runs (2 to 5 atoms): 10 to 21 s each on 4 vCPUs (AMD EPYC, Intel Xeon).", "PBE0-D3(BJ) relaxations and vibrations, in the DFT code, 4 runs (2 to 5 atoms): 6 to 342 s each on 4 vCPUs (AMD EPYC).", "single points in four functionals, with PBE0's charges and bond orders, in the DFT code, 7 runs (2 to 7 atoms): 10 to 148 s each on 4 vCPUs (AMD EPYC).", "CCSD(T) in a triple-zeta basis, and MP2 in a quadruple-zeta one, in the DFT code, 3 runs (4 to 5 atoms): 26 to 32 s each on 8 vCPUs (AMD EPYC).", "CCSD(T) in a triple-zeta basis, and MP2 in a quadruple-zeta one, in the DFT code, 3 runs (2 to 3 atoms): 3 to 7 s each on 4 vCPUs (AMD EPYC).", "search for the saddle point, with the learned potential OrbMol-v2 (7 atoms): 57 s on 4 vCPUs (AMD EPYC).", "PBE0-D3(BJ) saddle search and vibrations, in the DFT code (7 atoms): 365 s on 4 vCPUs (AMD EPYC).", "ωB97M-V saddle search, relaxations and vibrations, in the DFT code (7 atoms): 853 s on 8 vCPUs (AMD EPYC).", "CCSD(T) in a triple-zeta basis, and MP2 in a quadruple-zeta one, in the DFT code (7 atoms): 69 s on 16 vCPUs (AMD EPYC)."]}